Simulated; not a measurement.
{"formula": "Sn3N4", "space_group": "Fd-3m", "property": "the elastic constants, and the bulk, shear and Young's moduli", "method": {"name": "small strains, starting from the crystal as relaxed in optB88-vdW", "program": "VASP 6.6.1", "run_in": "optB88-vdW", "as_run": ["VASP strained the relaxed crystal, in optB88-vdW."], "in_general": "The cell is strained slightly along each independent direction, its atoms are relaxed, and the elastic constants are read from the stresses, in the ground state's own method and magnetic order. The moduli are Hill's means for a dense polycrystal at 0 K. They say how a perfect crystal gives at first, and nothing of when it yields or breaks. Our DFT code, VASP or ABINIT gives the forces and stresses, and our own scripts fit the constants to them. Outside our DFT code they also relax the atoms, and they correct VASP's stress for its cutoff."}, "notes": ["VASP strained the relaxed crystal, in optB88-vdW."], "values": {"bulk_modulus_in_GPa": 162, "shear_modulus_in_GPa": 95, "Young's_modulus_in_GPa": 238}, "structure": {"origin_choice": 2, "cell": {"a": 9.124}, "sites": [["Sn", "8a", 0.125, 0.125, 0.125], ["Sn", "16d", 0.5, 0.5, 0.5], ["N", "32e", 0.2591, 0.2591, 0.2591]], "relaxed_in": "optB88-vdW", "starting_structure": "a calculated one from the Materials Project"}, "notes_on_the_results": {"notes": ["Elastic constants in GPa (atoms relaxed under strains of about 1%): C₁₁ = 245, C₁₂ = 120, C₄₄ = 125.", "A polycrystal, by Hill's mean: bulk modulus 162 GPa, shear modulus 94.7 GPa, Young's modulus 238 GPa, Poisson's ratio 0.26."]}, "run_times": {"this_calculation": ["The learned potential PET-OMat, finite-difference Hessian to precondition DFT's relaxation, 2 runs (14 atoms): 7 to 8 s each on 4 vCPUs (Intel Xeon).", "VASP, optB88-vdW relaxation in a fixed cell for the elastic constants, 2 runs (14 atoms, 9×9×9 k-mesh): 13 min (2 steps) and 16 min (3 steps) on 16 vCPUs (AMD EPYC).", "Together these used 7.8 vCPU-hours."]}}